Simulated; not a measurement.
{"formula": "KCu4AsS4", "space_group": "P2_1", "property": "relaxed structure and ground state", "method": {"name": "rev-vdW-DF2", "program": "VASP 6.6.1", "in_general": "The crystal is relaxed with density functional theory in VASP, a plane-wave PAW code, using rev-vdW-DF2, a nonlocal van der Waals functional, with spin. DFT starts from a learned potential's guess (PET-MAD or PET-OMat) where that lies near the starting structure, and from the starting structure too where the guess goes far. A few collinear magnetic orders are tried wherever a moment survives, and the relaxation keeps the starting symmetry unless such an order lowers it. All this is at 0 K, for perfectly ordered crystals, without zero-point energy, spin–orbit coupling or a Hubbard U. VASP gives the energies, forces and stresses, and our own optimiser moves the atoms and the cell, with the stress corrected for the finite cutoff."}, "structure": {"cell": {"a": 6.499, "b": 6.382, "c": 9.562, "beta": 102.48}, "sites": [["K", "2a", 0.1763, 0, 0.1377], ["Cu", "2a", 0.1327, 0.4938, 0.3875], ["Cu", "2a", 0.2067, 0.1432, 0.545], ["Cu", "2a", 0.4231, 0.1168, 0.8765], ["Cu", "2a", 0.4785, 0.8568, 0.5144], ["As", "2a", 0.3029, 0.6423, 0.7476], ["S", "2a", 0.0366, 0.4413, 0.6032], ["S", "2a", 0.1104, 0.9076, 0.8114], ["S", "2a", 0.3381, 0.4393, 0.9506], ["S", "2a", 0.4388, 0.6253, 0.339]], "relaxed_in": "rev-vdW-DF2", "starting_structure": "a measured one from the Crystallography Open Database", "before_relaxation": {"space_group": "P2_1", "cell": {"a": 6.616, "b": 6.387, "c": 9.557, "beta": 103.38}, "sites": [["K", "2a", 0.1787, 0, 0.1367], ["Cu", "2a", 0.1379, 0.4965, 0.3891], ["Cu", "2a", 0.2065, 0.1414, 0.5634], ["Cu", "2a", 0.426, 0.1211, 0.8755], ["Cu", "2a", 0.4773, 0.8515, 0.5144], ["As", "2a", 0.2947, 0.6365, 0.7478], ["S", "2a", 0.035, 0.4436, 0.6034], ["S", "2a", 0.1169, 0.9042, 0.8069], ["S", "2a", 0.3341, 0.4398, 0.9491], ["S", "2a", 0.4385, 0.6191, 0.3415]]}}, "values": {"volume_Å3_per_atom": 19.36, "density_g_per_cm3": 4.26, "formation_energy_eV_per_atom": -0.417, "band_gap_eV": 1.2, "least_direct_gap_eV": 1.23, "magnetic_order": "none"}, "measured": ["Measured at an unlisted temperature: a = 6.616 Å, b = 6.387 Å, c = 9.557 Å and β = 103.38° (Yao et al., Journal of Solid State Chemistry, 2012; COD 1562758). The relaxed volume is 1.4% smaller. In the measured cell, the relaxed fractional coordinates put every atom within 0.18 Å of its measured place."], "notes_on_the_results": {"notes": ["Relaxed KCu₄AsS₄: space group P2_1, 20 atoms in the primitive cell, 19.36 Å³ per atom, 4.26 g/cm³", "Neighbours: K has 7 S at 3.11 to 3.60 Å, 2 Cu at 3.33 and 3.60 Å and 1 As at 3.45 Å [1 more As at 3.63 Å]. Cu1 has 4 S (3 at 2.26 to 2.31 and 1 at 3.07 Å) and 3 Cu (1 at 2.61, 1 at 2.65 and 1 at 2.68 Å) [CuS₄, with angles of 87 to 130°]. Cu2 has 3 S (1 at 2.28 and 2 at 2.33 Å) and 4 Cu at 2.60 to 2.68 Å [1 more S at 3.13 Å]. Cu3 has 4 S at 2.28 to 2.42 Å [CuS₄ tetrahedron, angles 104 to 114°]. Cu4 has 2 S at 2.21 Å (167° apart), 3 Cu (1 at 2.60, 1 at 2.62 and 1 at 2.65 Å) and 1 As at 3.04 Å [1 more As at 3.63 Å]. As has 3 S (1 at 2.27, 1 at 2.30 and 1 at 2.35 Å), 2 Cu at 3.04 and 3.30 Å and 1 K at 3.45 Å. S1 has 4 Cu (3 at 2.28 to 2.33 and 1 at 3.07 Å), 1 As at 2.35 Å and 1 K at 3.11 Å. S2 has 2 Cu at 2.26 and 2.40 Å, 1 As at 2.27 Å and 2 K at 3.11 and 3.30 Å. S3 has 2 Cu at 2.28 and 2.31 Å, 1 As at 2.30 Å and 3 K (1 at 3.29, 1 at 3.46 and 1 at 3.60 Å). S4 has 5 Cu at 2.21 to 2.42 Å and 1 K at 3.30 Å.", "DFT ends in this structure both from the starting structure and from a learned potential's guess.", "Formation energy: −0.417 eV per atom, from bcc K (space group Im-3m), fcc Cu (space group Fm-3m), grey As (space group R-3m) and orthorhombic S₈ (space group Fddd).", "Magnetism: no moments survive from a start with parallel spins.", "Band gap (rev-vdW-DF2): 1.20 eV, indirect, from a point near k = (0.2, 0, −0.19) to the zone-boundary point k = (0, 0, 0.5). The least direct gap is 1.23 eV, at a point near k = (0.19, 0, −0.23). Here k is in the reciprocal axes of the conventional cell."]}, "run_times": {"this_calculation": ["VASP, rev-vdW-DF2 single point, 3 runs (20 atoms): from 46 s (12 k-points, spin-polarised, light settings) to 3.5 min (60 k-points) on 32 vCPUs, summing to 5.2 min.", "The learned potential PET-OMat, finite-difference Hessian to precondition DFT's relaxation, 2 runs (20 atoms): 11 to 13 s each on 4 vCPUs (AMD EPYC).", "VASP, rev-vdW-DF2 relaxation, 2 runs (20 atoms, 12 k-points): 3.8 min (5 steps) and 4.6 min (6 steps) on 32 vCPUs (AMD EPYC).", "VASP, rev-vdW-DF2 single point with band energies (20 atoms, 24 k-points, bands at 131 k-points): 4.5 min on 32 vCPUs (AMD EPYC).", "Together these used 9.7 vCPU-hours."]}}